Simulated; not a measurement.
{"formula": "Mo3Co3N", "space_group": "Fd-3m", "property": "magnetic ground state among collinear orders", "method": {"name": "r²SCAN", "program": "dft", "known_error": "On metals of V to Ni other than oxides and halides in our tests, it told rightly whether a magnet has a net moment or is an antiferromagnet in 82 of 96, made strong magnets' net moments 14% too large on average, and gave moments to 13 of 22 that have no magnetic order. Its competing phases and elements may have used one too. Put on one zero, their energies agreed within 0.13 meV per atom in nine of ten, but about one magnetic run in fifty ended in another state."}, "notes": ["The moments are spins alone, and a site's is that within a sphere whose radius is about 0.4 of its atom's shortest bond.", "A label such as Co1 counts that element's sites, in the structure's order.", "Moments that are too large can reverse the polarisation's sign, as they do in iron.", "In our tests r²SCAN made most magnetic metals' net moments too large, a few by over half. A weak moment can be several times too large, and even a large one may not be real.", "r²SCAN puts the magnetic metals Cr, Fe and Co too low in energy beside many of their compounds, so this crystal's energy above the hull may be too high."], "caution": "Some of these results are doubtful; see the notes after them.", "values": {"magnetic_order": "ferromagnetic", "kind_of_order_is_decided_in_this_method": true, "net_moment_μB_per_formula_unit": 6.04, "magnetisation_T": 0.84, "site_moments_μB": {"Mo": 0.14, "Co1": 1.96, "Co2": 1.86}, "spin_polarisation_at_fermi_level_percent": -50, "list_of_orders": [{"order": "parallel spins", "energy_meV_per_magnetic_atom": 0}, {"order": "spins opposed in half of the Co1–Co2 pairs at 2.36 Å, none of the Co1–Co1 pairs at 3.89 Å and all of the Co2–Co2 pairs at 4.02 Å", "energy_meV_per_magnetic_atom": 104}, {"order": "spins opposed in half of the Co1–Co2 pairs at 2.36 Å, 2/3 of the Co1–Co1 pairs at 3.89 Å and all of the Co2–Co2 pairs at 4.02 Å", "energy_meV_per_magnetic_atom": 114}, {"order": "spins opposed in all of the Co1–Co2 pairs at 2.36 Å, none of the Co1–Co1 pairs at 3.89 Å and none of the Co2–Co2 pairs at 4.02 Å", "energy_meV_per_magnetic_atom": 194}]}, "structure": {"origin_choice": 2, "cell": {"a": 11.014}, "sites": [["Mo", "48f", 0.429, 0.125, 0.125], ["Co", "16c", 0, 0, 0], ["Co", "32e", 0.2051, 0.2051, 0.2051], ["N", "16d", 0.5, 0.5, 0.5]], "relaxed_in": "r²SCAN", "starting_structure": "a calculated one from the Materials Project"}, "ground_state": {"method": "r²SCAN", "program": "dft", "energy_above_hull_meV_per_atom": 12}, "notes_on_the_results": {"notes": ["By their coarse meshes of k-points, the list's energies can be several meV off.", "The polarisation is averaged over about 0.1 eV, and is negative since it favours the minority spin.", "This is the lowest state found from ten collinear starts. The list's distances and energies, per Co, are from rougher runs with fewer k-points, on the structure relaxed from parallel spins. With the two compared states relaxed and with the full k-points, the best other state lies 84 meV per Co higher. The list leaves out further states, from +162 up."]}}